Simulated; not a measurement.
{"formula": "TiTa2O6", "space_group": "P-1", "property": "surface energy and work function", "of": {"face": "(-2 1 1)", "termination": "3 O, with Ti2Ta4O9 at 0.28 Å beneath it as cut"}, "method": {"name": "r²SCAN on a slab", "program": "dft"}, "notes": ["The cut breaks 11.0 Ta–O (1.94 to 2.18 Å) and 5.5 Ti–O (1.94 to 2.11 Å) bonds per nm², for the two new faces together.", "The slab is bare and stoichiometric. A learned potential (PET-OMat) chose its cut and starting positions, from which r²SCAN relaxed it.", "The values leave out spin–orbit coupling.", "The remaining notes are on the crystal's structure and ground state.", "Without a U, r²SCAN can turn an insulating oxide or halide with moments into a metal.", "r²SCAN can give a metal moments that are too large, or that the real one lacks, and can choose the wrong order."], "caution": "Some of these results are doubtful; see the notes after them.", "values": {"surface_energy_J_per_m2": null, "work_function_eV": null}, "structure": {"cell": {"a": 5.638, "b": 7.327, "c": 11.165, "alpha": 99.38, "beta": 103.59, "gamma": 109.03}, "sites": [["Ti", "2i", 0.234, 0.1437, 0.0838], ["Ti", "2i", 0.2631, 0.8454, 0.4266], ["Ta", "2i", 0.2336, 0.3258, 0.4125], ["Ta", "2i", 0.2516, 0.4967, 0.7582], ["Ta", "2i", 0.2731, 0.6867, 0.0914], ["Ta", "2i", 0.2827, 0.0175, 0.7607], ["O", "2i", 0.0779, 0.8456, 0.0259], ["O", "2i", 0.086, 0.531, 0.3677], ["O", "2i", 0.0968, 0.8334, 0.5659], ["O", "2i", 0.1032, 0.1656, 0.2353], ["O", "2i", 0.1072, 0.4984, 0.8972], ["O", "2i", 0.1111, 0.2011, 0.6983], ["O", "2i", 0.3792, 0.8305, 0.2767], ["O", "2i", 0.3897, 0.7906, 0.7895], ["O", "2i", 0.3958, 0.4679, 0.1374], ["O", "2i", 0.3977, 0.1394, 0.4657], ["O", "2i", 0.3999, 0.1672, 0.9506], ["O", "2i", 0.4071, 0.4978, 0.597]], "relaxed_in": "r²SCAN", "starting_structure": "a calculated one from the Materials Project", "slab": {"atoms": 144, "thickness_A": 11.2, "surface_cell": {"a": 11.27, "b": 13.88, "gamma": 68.5}}}, "ground_state": {"method": "r²SCAN", "program": "dft", "energy_above_hull_meV_per_atom": 26, "magnetic_order": "antiferromagnetic"}, "notes_on_the_results": {"notes": ["More than 3.5 Å below the face, neighbouring atoms move 0.5 Å against each other as the slab relaxes, so it may no longer be a piece of this crystal. So its figures are unreliable, and none is given as a value.", "In r²SCAN+U (U = 1.4 eV on Ti) the crystal has a gap of 0.16 eV. Here it's relaxed and cut without the U, which our slabs keep only for closed shells, or for magnets with a clear gap. The slab's d or f electrons may still have settled in other orbitals than the crystal's, which isn't checked directly.", "The remaining notes are on the crystal's structure and ground state.", "The crystal's relaxation began in space group C2/m with 18 atoms in the primitive cell, and didn't keep that symmetry.", "Against the structure on which the magnetic orders were first compared, the lowest one's relaxation shifts atoms by up to 0.18 Å."], "on_the_method": {"known_error": "None applies, since it gives no value."}}, "run_times": {"this_property": ["The learned potential PET-OMat, first guess at the structure, which DFT may not use (72 atoms): 15 s on 4 vCPUs (Intel Xeon).", "The learned potential PET-OMat, screening and relaxations of candidate slabs, 6 runs: from 11 s (at most 96 atoms) to 6.3 min (at most 170 atoms, 1 face) on 16 vCPUs, summing to 20 min.", "r²SCAN relaxation in a fixed cell, 3 runs (spin-polarised, cell with vacuum): from 6.1 min (72 atoms, 21 k-points, 11 steps) to 41 min (144 atoms, 12 k-points, 20 steps) on 16 vCPUs (AMD EPYC), summing to 57 min.", "r²SCAN single point, 6 runs (spin-polarised): from 3.6 min (72 atoms, 40 k-points, cell with vacuum) to 22 min (144 atoms, 20 k-points, cell with vacuum) on 16 vCPUs (AMD EPYC), summing to 71 min.", "Together these used 39 vCPU-hours.", "These runs were for 3 cuts of its faces together."]}}